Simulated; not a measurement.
{"formula": "Bi4SnS7", "space_group": "P-3m1", "property": "band gap under pressure", "method": {"name": "r²SCAN+rVV10, from cells of slightly less and more volume with the shape and atoms relaxed, at 0 K", "program": "dft", "known_error": "In our tests of r²SCAN on nine mostly stiff crystals without moments, the gap's dE/d ln V was on average 1.0 eV from the measured one and its dE/dP 7 meV per GPa, though a soft crystal's error per GPa can be many times that."}, "notes": ["Its molecules, chains or layers are only weakly bound to one another, so the modulus, and any slope per GPa, is rough.", "The remaining notes are on the crystal's structure and ground state.", "The ground state's two gaps alone don't show whether spin–orbit coupling has inverted the bands.", "Without spin–orbit coupling, the gap in r²SCAN+rVV10 of a compound of Pb, Bi or Po can be far wider than the real one, as it is in PbTe and Bi₂Te₃.", "With spin–orbit coupling a gap in r²SCAN+rVV10 is usually too narrow, unless the bands are inverted, so it needn't be nearer the real one than the gap without."], "caution": "Some of these results are doubtful; see the notes after them.", "structure": {"cell": {"a": 4.027, "c": 22.076}, "sites": [["Bi", "2d", "1/3", "2/3", 0.1619], ["Bi", "2d", "1/3", "2/3", 0.4158], ["Sn", "1a", 0, 0, 0], ["S", "1b", 0, 0, 0.5], ["S", "2c", 0, 0, 0.2261], ["S", "2d", "1/3", "2/3", 0.6489], ["S", "2d", "1/3", "2/3", 0.9234]], "relaxed_in": "r²SCAN+rVV10", "starting_structure": "a calculated one, made by putting other elements into a structure from the Materials Project or the Crystallography Open Database and relaxing it with the learned potential PET-OMat"}, "values": {"gap_slope_with_pressure_meV_per_GPa": null, "gap_slope_with_log_volume_eV": null, "least_direct_gap_slope_with_log_volume_eV": null, "hydrostatic_bulk_modulus_GPa": 33.5}, "ground_state": {"method": "r²SCAN+rVV10", "program": "dft", "energy_above_hull_meV_per_atom": 42, "band_gap_eV": 0.79, "band_gap_with_spin_orbit_eV": 0.26, "magnetic_order": "none"}, "notes_on_the_results": {"notes": ["With 2% less and more volume (steps of 0.02 in ln V), and the shape and atoms relaxed, the pressure changes by +0.76 and −0.58 GPa, which is a bulk modulus of 33.5 GPa. Each 1% of volume changes a by 0.15% and c by 0.71%.", "The r²SCAN+rVV10 gap changes by −34 meV when squeezed and by +20 meV when stretched. Those make no single slope. The squeezed side alone gives a dE/d ln V of 1.70 eV and the stretched side 1.02, and neither counts as a result.", "The least direct gap changes by −71 meV when squeezed and by +61 meV when stretched. Those make no single slope. The squeezed side alone gives a dE/d ln V of 3.53 eV and the stretched side 3.03, and neither counts as a result.", "Spin–orbit coupling more than halves the gap in r²SCAN+rVV10, so these values, which leave it out, may be far off.", "The remaining notes are on the crystal's structure and ground state.", "Another structure of this formula, one built by analogy with a form of SnSb₄S₇, in space group P2_1/m, lies 16 meV per atom below the crystal."]}, "run_times": {"this_property": ["r²SCAN+rVV10 relaxation in a fixed cell, 5 runs (12 atoms, 162 k-points): from 11 s (3 steps) to 17 s (4 steps) on 16 vCPUs (AMD EPYC), summing to 68 s.", "r²SCAN+rVV10 single point with band energies, 3 runs (12 atoms, 144 k-points): from 7 s to 9 s (both of those: bands at 28 k-points) on 16 vCPUs (AMD EPYC), summing to 25 s.", "Together these used 25 vCPU-minutes."]}}